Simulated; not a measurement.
{"formula": "Ba2AgSi3", "space_group": "Fddd", "property": "a calculation that gave no result", "of": {"calculation": "the study of a defect in DD-RSH-CAM", "settings": {"put": "vacancy", "on": "Si"}}, "method": {"name": "the study of a defect in DD-RSH-CAM, for the crystal as relaxed in r²SCAN", "program": "dft"}, "notes": ["The remaining notes are on the crystal's structure and ground state.", "In an intermetallic compound, boride, carbide or silicide of a transition metal, the gap in r²SCAN can be too wide as well as too narrow."], "caution": "The crystal's structure or ground state is in some doubt; see the notes after the results.", "structure": {"origin_choice": 2, "cell": {"a": 8.615, "b": 14.934, "c": 19.893}, "sites": [["Ba", "16g", 0.125, 0.125, 0.0006], ["Ba", "16g", 0.125, 0.125, 0.5004], ["Ag", "16f", 0.125, 0.292, 0.125], ["Si", "16f", 0.125, 0.4653, 0.125], ["Si", "32h", 0.114, 0.2953, 0.878]], "relaxed_in": "r²SCAN", "starting_structure": "a measured one from the Crystallography Open Database"}, "ground_state": {"method": "r²SCAN", "program": "dft", "energy_above_hull_meV_per_atom": 0, "magnetic_order": "none"}, "notes_on_the_results": {"notes": ["In r²SCAN the crystal has almost no gap, so it has no permittivity from which to take a share of exact exchange.", "The remaining notes are on the crystal's structure and ground state.", "Learned potentials relaxed some other structures of this formula and put them higher, and DFT didn't calculate them, so one may still be lower."]}}